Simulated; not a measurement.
{"formula": "ZnGeP2", "space_group": "I-42d", "property": "self-trapping of a carrier as a small polaron", "of": {"carrier": "electron"}, "method": {"name": "r²SCAN supercell at one k-point, searched from several distortions in PBEsol, with the carrier's self-interaction avoided by taking its energy from an orbital of the distorted, neutral cell and its forces from a run with a twentieth of it", "program": "VASP 6.6.1, with our DFT code for the permittivities", "known_error": "In 34 cases in oxides and halides, of which only three were free holes, it agreed with measurement on whether a carrier traps itself."}, "notes": ["A starting distortion around a single atom was calculated for Ge and Zn, and for no other element.", "The remaining notes are on the crystal's structure and ground state.", "The gap in r²SCAN is typically 20 to 30% too narrow, by our tests."], "caution": "The crystal's structure or ground state is in some doubt; see the notes after the results.", "structure": {"cell": {"a": 5.447, "c": 10.73}, "sites": [["Zn", "4a", 0, 0, 0], ["Ge", "4b", 0, 0, 0.5], ["P", "8d", 0.2542, 0.25, 0.125]], "relaxed_in": "r²SCAN", "starting_structure": "a measured one from the Crystallography Open Database"}, "values": {"trapping_energy_eV": 0.0}, "ground_state": {"method": "r²SCAN", "program": "our DFT code", "energy_above_hull_meV_per_atom": 0, "magnetic_order": "none"}, "notes_on_the_results": {"notes": ["The supercell has 48 atoms, and its images lie 10.1 Å apart. In that cell, at one mean-value k-point, away from Γ, VASP relaxed three starting distortions with PBEsol, in which none bound the electron, and then the likeliest of them with r²SCAN. In r²SCAN, at that k-point, the undistorted cell's lowest empty orbital is 44% on P, 44% on Ge and 12% on Zn, counting only what lies within spheres about the atoms, which would miss much of it if it is s-like.", "No self-trapped electron was found. From the likeliest starting structure it spread too far to count as localised in both functionals, even when the forces that it exerts on the atoms were artificially increased. So the trapping energy is given as 0. A large polaron, wider than the cell, isn't ruled out.", "The remaining notes are on the crystal's structure and ground state.", "Learned potentials relaxed some other structures of this formula and put them higher, and DFT didn't calculate them, so one may still be lower."]}, "run_times": {"this_property": ["Our DFT code, r²SCAN single point (8 atoms, 75 k-points): 3 s on 4 vCPUs (AMD EPYC).", "Our DFT code, r²SCAN DFPT Γ-point phonons, permittivity and Born charges with their ground state (8 atoms, 5×5×5 k-mesh, 6×6×6 k-mesh for the field's response in a reduced basis): 2.2 min on 16 vCPUs (Intel Xeon)."]}}